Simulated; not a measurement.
{"formula": "RbNaPuS3", "space_group": "P2_1/m", "property": "effective masses", "method": {"name": "r²SCAN+rVV10 without spin–orbit coupling or phonons, as the bare bands' conductivity masses, averaged over each edge's carriers at 300 K", "program": "The DFT code and BoltzTraP2 26.3.1", "known_error": "We have no test on magnets or on bands as narrow as its electrons', whose masses depend strongly on the functional, and whose real carriers often hop as small polarons."}, "notes": ["A carrier's mass is the harmonic mean over directions.", "The distance to the next band is the least at one k-point, among the states within 0.1 eV of the edge.", "A density-of-states mass is that of one band with both spins which would hold as many carriers.", "The moments are held in their order, which a real crystal may have lost at 300 K. Another order, even of nearly the same energy, can halve or double a heavy mass.", "Values are capped at 50 mₑ. A heavier mass is only rough, and the interpolation's noise can make it far too light.", "In reality an actinide's 5f bands are much changed by spin–orbit coupling and by correlation, which are left out, so the figures for any edge that is made of them are only a rough guide.", "Coordinates of k are in the reciprocal axes of the conventional cell.", "The remaining notes are on the crystal's structure and ground state.", "A partly filled 5f shell has several states in r²SCAN, and a calculation can end in one that is up to 0.1 eV per atom above the lowest, with another gap and another ranking of the magnetic orders.", "r²SCAN puts the filled 5f levels of plutonium too high and the empty ones too low, so the real gap may be much wider than r²SCAN's.", "r²SCAN+rVV10 can choose the wrong magnetic order, or give one to a crystal that really has none."], "caution": "Some of these results are doubtful; see the notes after them.", "values": {"electron_mass_mₑ": 13, "electron_masses_by_direction_mₑ": {"along b": 7.3, "at 17° from the normal to the ab plane": 14, "at 17° from a": "over 50"}, "electron_density_of_states_mass_mₑ": 11, "effective_density_of_conduction_states_at_300_K_per_cm3": 9.1e+20, "conduction_bottom_at": "zone-boundary point k = (0.5, 0.5, 0.5)", "distance_to_the_next_conduction_band_of_its_spin_eV": 0.0, "distance_to_the_conduction_bottom_of_the_other_spin_eV": 1.29, "hole_mass_mₑ": 1.0, "hole_masses_by_direction_mₑ": {"along b": 0.37, "along c": 6.5, "along a": 9.8}, "hole_density_of_states_mass_mₑ": 1.4, "effective_density_of_valence_states_at_300_K_per_cm3": 4.3e+19, "valence_top_at": "zone-boundary point k = (0, 0, 0.5)", "distance_to_the_next_valence_band_of_its_spin_eV": 0.02, "distance_to_the_valence_top_of_the_other_spin_eV": 0.59}, "structure": {"cell": {"a": 8.057, "b": 4.099, "c": 9.822, "beta": 89.83}, "sites": [["Rb", "2e", 0.0643, 0.25, 0.3272], ["Na", "2e", 0.7078, 0.25, 0.0073], ["Pu", "2e", 0.4316, 0.25, 0.6775], ["S", "2e", 0.1731, 0.25, 0.8273], ["S", "2e", 0.4263, 0.25, 0.1841], ["S", "2e", 0.6877, 0.25, 0.4854]], "relaxed_in": "r²SCAN+rVV10", "starting_structure": "a calculated one from the Alexandria database"}, "ground_state": {"method": "r²SCAN+rVV10", "program": "dft", "energy_above_hull_meV_per_atom": 51, "magnetic_order": "ferromagnetic", "kind_of_order_is_decided_in_this_method": false}, "notes_on_the_results": {"notes": ["Electrons, whose edge lies at the zone-boundary point k = (0.5, 0.5, 0.5): 7.30 mₑ along b, 14.5 at 17° from the normal to the ab plane and 60 at 17° from a, with a harmonic mean of 13.5. Their density-of-states mass, that of one band with both spins which would hold as many carriers as all their valleys do, is 11.0 mₑ. Two bands of one spin meet at the edge, to within 5 meV. The other spin's edge lies about 1.29 eV higher.", "HSE06 puts the conduction bottom at zone-boundary point k = (0.5, 0, 0.5), so the electrons' masses may differ from these.", "The gap of these bands, 0.58 eV, is well under HSE06's, 1.60, so their edges may be other states than the real ones, or have other shapes.", "The remaining notes are on the crystal's structure and ground state.", "The ground state's moments on plutonium are the spins alone, without the orbital moments that spin–orbit coupling brings. The real moments on plutonium, and their order, may be quite different, or they may vanish.", "The magnetic order is undecided, since the lowest states are too close to rank with confidence."]}, "run_times": {"this_property": ["r²SCAN+rVV10 single point with band energies, 7 runs (12 atoms, 192 k-points, spin-polarised): from 66 s (bands at 1 k-point) to 3.2 min (bands at 253 k-points) on 16 vCPUs (Intel Xeon), summing to 15 min.", "BoltzTraP2, band interpolation and Boltzmann transport (12 atoms, 10 bands, 813 irreducible k-points): 29 s on 4 vCPUs (AMD EPYC).", "Together these used 4.1 vCPU-hours."]}}